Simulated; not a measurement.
{"formula": "V3S5", "space_group": "P-1", "property": "band gap", "method": {"name": "HSE06, without phonons or spin–orbit coupling", "program": "dft", "known_error": "In our tests HSE06 and r²SCAN disagreed on which magnets are half-metals, as on Co₂MnSi and Co₂FeSi, and we have no test of one spin's gap against measurement."}, "notes": ["HSE06 exaggerates a metal's splitting of the spins, and can make a half-metal of one that really has no such gap, or no moments.", "The calculation keeps the crystal's symmetry, so it could miss a gap that needs orbitals or charges to order, or atoms to pair.", "The remaining notes are on the crystal's structure and ground state.", "Without a U, r²SCAN can turn an insulating sulfide or selenide with moments into a metal, as r²SCAN did GaV₄S₈ in our tests, though most such metals had no gap in HSE06 either.", "r²SCAN can give a metal moments that are too large, or that the real one lacks, and can choose the wrong order.", "r²SCAN's large moments on V made several metals' volumes over 5% too large in our tests."], "caution": "Some of these results are doubtful; see the notes after them.", "values": {"band_gap_eV": 0.0, "gap_of_one_spin_eV": 1.36}, "structure": {"cell": {"a": 5.937, "b": 6.614, "c": 8.14, "alpha": 105.81, "beta": 111.58, "gamma": 91.55}, "sites": [["V", "1a", 0, 0, 0], ["V", "1e", 0.5, 0.5, 0], ["V", "2i", 0.1045, 0.7019, 0.2282], ["V", "2i", 0.3302, 0.0933, 0.5947], ["S", "2i", 0.0172, 0.9589, 0.6948], ["S", "2i", 0.1989, 0.4343, 0.6979], ["S", "2i", 0.2065, 0.3569, 0.0929], ["S", "2i", 0.3716, 0.8426, 0.1007], ["S", "2i", 0.4192, 0.746, 0.5118]], "relaxed_in": "r²SCAN", "starting_structure": "a calculated one from the Materials Project"}, "ground_state": {"method": "r²SCAN", "program": "dft", "energy_above_hull_meV_per_atom": 25, "band_gap_eV": 0.0, "magnetic_order": "ferromagnetic", "kind_of_order_is_decided_in_this_method": false}, "notes_on_the_results": {"notes": ["The bands touch, cross or nearly do, so any gap is under 0.05 eV.", "The band edges aren't followed once the gap has closed, so how far the bands overlap or have crossed is unknown.", "It is a half-metal in HSE06: the minority spin has a gap of 1.36 eV, with the Fermi level about 0.3 eV above the gap's lower edge.", "HSE06's state is the lower of two that were found with the d or f orbitals filled differently, by 4 meV per atom.", "In r²SCAN it is a half-metal too.", "The remaining notes are on the crystal's structure and ground state.", "Learned potentials relaxed some other structures of this formula and put them higher, and DFT didn't calculate them, so one may still be lower.", "The magnetic order is undecided, since the lowest states are too close to rank with confidence."]}, "run_times": {"this_property": ["HSE06 single point with band energies (16 atoms, 48 k-points, bands at 12 k-points, spin-polarised): 2.3 min on 16 vCPUs (AMD EPYC).", "PBEsol+U single point, 7 runs (16 atoms, 12 k-points, spin-polarised): 12 to 23 s each on 4 vCPUs, summing to 2.0 min.", "PBEsol+U search for the lowest filling of the orbitals (16 atoms, 12 k-points, spin-polarised, light settings): 49 s on 4 vCPUs (AMD EPYC).", "HSE06 single point with band energies (16 atoms, 48 k-points, bands at 12 k-points, spin-polarised): 19 min on 16 vCPUs (AMD EPYC).", "Together these used 5.7 vCPU-hours."]}}